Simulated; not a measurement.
{"fragment": "AlFI2", "formula": "AlFI2", "face": "IrAl(110)", "about": "Part of a network of reactions for the thermal atomic layer deposition of IrAl on itself. The slab was cut from the crystal at rev-vdW-DF2's lattice (a = 3.006 Å), and is 6.5 Å thick, with its lowest 50% of atoms held and Al and Ir outermost. In rev-vdW-DF2 it had the lowest surface energy, by only 1 to 3%, of 8 endings of 5 low-index faces that aren't polar, each in its smallest cell, at chemical potentials midway between those of the film's equilibria with its two neighbouring solids. In rev-vdW-DF2's tests of this slab with Cl, CO and an adatom, a finer k-mesh than the energies' moved an energy of adsorption by up to 0.04 eV (2.2%), a wider cell (where the site was the same) by 0.02 eV (1.0%), and more held layers by 0.08 eV (4.1%), where the percentages are of those energies' mean size.", "method": "Plane-wave PAW DFT. rev-vdW-DF2 made the structures and vibrations, from starts that learned potentials proposed, and r²SCAN+rVV10, optB88-vdW and RPBE are single points on those structures. optB88-vdW is close kin to rev-vdW-DF2, so their agreement shows little, and RPBE has no dispersion, so it binds large fragments too weakly. A star marks what is adsorbed. Each fragment is alone in its cell on a clean face, where a film that grows is crowded and rough. Energies are electronic, with no zero-point energy unless they say so. The slab is Al32Ir32, with its lowest 32 atoms held, in a cell of 1.02 nm² by 22.5 Å, with a dipole correction. Its k-mesh is 2×2 shifted for structures and 3×3 for energies, which are extrapolated from a Gaussian smearing of 0.2 eV. Each energy had a search for lower electronic states. rev-vdW-DF2's also tested for a magnet, and the other methods have spin only where it found one. Free molecules and solids were relaxed in rev-vdW-DF2 too, in cells and meshes of their own, and each method has one cutoff for them and the slab. Atoms count as bonded within 1.22 times the sum of their covalent radii plus 0.1 Å, and hollows of different stacking aren't told apart. Wavenumbers are with the slab held still, so by the reduced mass the stretch of a bond to one of its atoms is too low, by up to about half where that atom is much the lighter.", "search": "The learned potential PET-MAD relaxed 112 starts, which were made by docking it at random sites. It then tried 64 changes to the lowest. Another learned potential relaxed 144 more starts. DFT relaxed 3 of the proposed structures.", "known_errors": ["Against 9 binding energies of H, O and small molecules on Ru, Rh and Ir, derived from measurements, the mean absolute error was 0.33 eV (29% of the mean size) in rev-vdW-DF2, 0.49 (43%) in r²SCAN+rVV10, 0.33 (29%) in optB88-vdW and 0.29 (25%) in RPBE. In rev-vdW-DF2, all of them were too strong. RPBE's error is mostly that of NH₃ and two alkanes, which it binds too weakly or not at all. In rev-vdW-DF2, 7 differences between them of over 0.2 eV (0.61 on average) were 25% off, and 100% had the right sign. So rev-vdW-DF2 missed our pass mark (0.2 eV and 25%, with differences under 50% off and 85% right in sign). Trends between faces are barely tested. No measured case had a halogen, a precursor or a large ligand, or was on Mo or a compound.", "In all 26 whole reactions that were checked against tabulated enthalpies (of metal halides, carbonyls and RuO₄), all four methods put the way from the gaseous precursor to the film too far uphill, by a mean 1.6 to 1.9 eV a molecule (47% to 57% of the mean size). Their spread doesn't show this error, and how it's shared among the steps is unknown.", "A random 75 early fragments were searched again, about three times as hard and from another seed. In rev-vdW-DF2 that found a state over 0.1 eV lower (3% of a mean formation energy) in 6 of them, by at most 0.8 eV. The larger ones among them had had about 50 to 65 starts on PET-MAD, where later ones have 112."], "first_starts_that_became_something_else_on_PET-MAD": {"AlFI* + I*": 35, "AlF* + 2 I*": 10}, "adsorption_energy_eV": {"reaction": "AlFI2(g) → AlFI2*", "rev-vdW-DF2": -3.17, "r²SCAN+rVV10": -3.53, "optB88-vdW": -3.09, "RPBE": -2.01, "range": "1.52 eV, 52% of their mean size (0.44 eV without RPBE)", "signs": "agree"}, "formation_energy_eV": {"reaction": "Al(solid) + HF(g) + 2 HI(g) → AlFI2* + 1.5 H2(g)", "rev-vdW-DF2": -6.21, "r²SCAN+rVV10": -6.68, "optB88-vdW": -6.4, "RPBE": -4.97, "range": "1.71 eV, 28% of their mean size (0.47 eV without RPBE)", "signs": "agree"}, "desorption": {"about": "Whole, by detailed balance with an ideal gas, assuming that every collision sticks with no barrier, on 15 sites a nm². It may react sooner. The adsorbate's atoms vibrate harmonically on a rigid slab, with imaginary modes and those under 50 cm⁻¹ raised to that, which understates the entropy of what is loosely bound.", "°C": [200, 300, 400], "rev-vdW-DF2_zero_point_change_on_adsorbing_eV": 0.01, "free_energy_of_adsorption_at_10_Pa_eV": {"rev-vdW-DF2": [-1.82, -1.55, -1.28], "r²SCAN+rVV10": [-2.17, -1.9, -1.63], "optB88-vdW": [-1.73, -1.46, -1.2], "RPBE": [-0.65, -0.38, -0.12]}, "log10_rate_constant_per_s": {"rev-vdW-DF2": [-15.7, -10.0, -6.0], "r²SCAN+rVV10": [-19.4, -13.1, -8.6], "optB88-vdW": [-14.8, -9.2, -5.4], "RPBE": [-3.3, 0.3, 2.7], "range": [16.1, 13.4, 11.3], "range_without_RPBE": [4.6, 3.9, 3.2]}}, "in_rev-vdW-DF2": {"bonded": "Al to 1 Al and 1 Ir; I to 1 Ir; I to 1 Al and 1 Ir", "bonds_to_the_slab_Å": {"Al1–Ir(s)": [2.4], "Al1–Al(s)": [3.12], "I3–Ir(s)": [2.78], "I4–Ir(s)": [2.77], "I4–Al(s)": [3.22]}, "own_bonds_Å": {"Al1–F2": 1.67, "Al1–I3": 2.74, "Al1–I4": 2.93}, "bader_charge_e": 0.43, "bader_charges_e": {"Al1": 2.1, "F2": -0.88, "I3": -0.42, "I4": -0.38}, "work_function_eV": {"clean": 5.22, "with_it": 5.38}, "d_band_centre_of_the_bonded_atoms_when_clean_eV": -1.69, "largest_move_of_a_slab_atom_Å": 0.17, "wavenumbers_cm-1": "23 35 50 67 98 103 111 120 160 195 287 802", "poses_and_their_eV_above_it_on_the_structures_mesh": [["Al to 1 Al and 1 Ir; I to 1 Ir; I to 1 Al and 1 Ir", 0.0], ["Al to 1 Ir; I to 1 Ir (×2)", 0.44]], "structure_Å": "Al1 0.00 0.00 2.16; F2 -0.75 -0.40 3.59; I3 1.22 2.40 2.63; I4 2.33 -1.75 2.45; Al(s) 2.09 0.11 -0.16; Ir(s) -0.54 0.09 -0.18; Ir(s) 1.19 2.58 -0.14; Ir(s) 2.96 -2.36 -0.18"}, "doubts": ["Some of these results are doubtful; see the notes after them."], "notes_on_the_results": {"doubts": ["In DFT 1 of its 3 starts didn't stay whole, and the lowest of those became AlFI* + I*, so this minimum may be a high and short-lived one, whose energy is no guide to how strongly the face binds it."]}, "run_times": ["a search for a fragment's poses with the learned potential PET-MAD (68 atoms): 294 s on 16 vCPUs (AMD EPYC).", "relaxations with a learned potential, and not DFT (68 atoms): 19 s on one shared H100.", "rev-vdW-DF2 relaxation of a slab, 4 runs (64 to 68 atoms): 18 to 103 s each on 16 vCPUs (AMD EPYC).", "rev-vdW-DF2 single point on a slab, with a search for lower electronic states, 3 runs (64 to 68 atoms): 18 to 173 s each on 16 vCPUs (AMD EPYC).", "r²SCAN+rVV10 single point on a slab, with a search for lower electronic states, 2 runs (64 to 68 atoms): 67 to 97 s each on 16 vCPUs (AMD EPYC).", "optB88-vdW single point on a slab, with a search for lower electronic states, 2 runs (64 to 68 atoms): 24 to 39 s each on 16 vCPUs (AMD EPYC).", "RPBE single point on a slab, with a search for lower electronic states, 2 runs (64 to 68 atoms): 18 to 23 s each on 16 vCPUs (AMD EPYC).", "rev-vdW-DF2 force constants of an adsorbate by finite differences in the DFT code (68 atoms): 192 s on 16 vCPUs (AMD EPYC)."]}